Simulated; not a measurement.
{"formula": "La2Cu2Sn", "space_group": "Cmmm", "property": "Bader charges", "method": {"name": "r²SCAN, with Bader's analysis of the density", "program": "our DFT code", "known_error": "In our tests on over 100 crystals, our DFT code's and VASP's mean charges of an element differed by 0.01 e in the median, and by about 0.3 e at most, in perchlorates, where our DFT code's match a calculation with all the electrons."}, "notes": ["A Bader charge is not an oxidation state: in a salt it's usually smaller, and in an alloy it also counts how the atoms share the space.", "Our own script averages the atoms' charges, and gives any maximum of the density on a bond between two like atoms of a non-metal or metalloid to those atoms.", "Electrons between the atoms, as in an electride, count as an atom's unless the density has a maximum there.", "The values leave out spin–orbit coupling."], "structure": {"cell": {"a": 4.455, "b": 14.113, "c": 3.863}, "sites": [["La", "4i", 0, 0.1286, 0], ["Cu", "4j", 0, 0.2959, 0.5], ["Sn", "2c", 0.5, 0, 0.5]], "relaxed_in": "r²SCAN", "starting_structure": "a calculated one from the Alexandria database"}, "values": {"mean_charges_e": {"La": 1.36, "Cu": -0.78, "Sn": -1.16}, "mean_basin_volumes_Å3": {"La": 23.6, "Cu": 20.0, "Sn": 34.4}}, "ground_state": {"method": "r²SCAN", "program": "our DFT code", "energy_above_hull_meV_per_atom": 53, "magnetic_order": "none"}, "run_times": {"this_property": ["Our DFT code, r²SCAN single point with Bader charges (5 atoms, 756 k-points): 26 s on 4 vCPUs (AMD EPYC)."]}}